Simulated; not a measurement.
{"fragment": "CH3CH(O)CH2NCH", "formula": "C4H7NO", "face": "δ-Ni₂Si(100)", "about": "Part of a network of reactions for the thermal atomic layer deposition of Ni2Si on itself. The slab was cut from the crystal at rev-vdW-DF2's lattice (a = 5.016, b = 3.715, c = 7.040 Å), and is 6.9 Å thick, with its lowest 44% of atoms held and Ni outermost. In rev-vdW-DF2 it had the lowest surface energy, by only 1 to 3%, of 57 endings of 9 low-index faces that aren't polar, each in its smallest cell, at chemical potentials midway between those of the film's equilibria with its two neighbouring solids. In rev-vdW-DF2's tests of this slab with Cl, CO and an adatom, a finer k-mesh than the energies' moved an energy of adsorption by up to 0.007 eV (0.5%), a wider cell (where the site was the same) by 0.009 eV (0.7%), and more held layers by 0.07 eV (5.0%), where the percentages are of those energies' mean size. The film is taken to be this form of the crystal, though it may grow in another, or be amorphous.", "method": "Plane-wave PAW DFT. rev-vdW-DF2 made the structures and vibrations, from starts that learned potentials proposed, and r²SCAN+rVV10, optB88-vdW and RPBE are single points on those structures. optB88-vdW is close kin to rev-vdW-DF2, so their agreement shows little, and RPBE has no dispersion, so it binds large fragments too weakly. A star marks what is adsorbed. Each fragment is alone in its cell on a clean face, where a film that grows is crowded and rough. Energies are electronic, with no zero-point energy unless they say so. The slab is Ni48Si24, with its lowest 32 atoms held, in a cell of 1.05 nm² by 25 Å, with a dipole correction. Its k-mesh is 2×2 shifted for structures and 3×3 for energies, which are extrapolated from a Gaussian smearing of 0.2 eV. Each energy had a search for lower electronic states. rev-vdW-DF2's also tested for a magnet, and the other methods have spin only where it found one. Free molecules and solids were relaxed in rev-vdW-DF2 too, in cells and meshes of their own, and each method has one cutoff for them and the slab. Atoms count as bonded within 1.22 times the sum of their covalent radii plus 0.1 Å, and hollows of different stacking aren't told apart. Wavenumbers are with the slab held still, so by the reduced mass the stretch of a bond to one of its atoms is too low, by up to about half where that atom is much the lighter.", "search": "The learned potential PET-MAD relaxed 112 starts, which were made by docking it at random sites. It then tried 96 changes to the lowest. Another learned potential relaxed 144 more starts. DFT relaxed 3 of the proposed structures.", "known_errors": ["Against 9 binding energies of H, O and small molecules on Ru, Rh and Ir, derived from measurements, the mean absolute error was 0.33 eV (29% of the mean size) in rev-vdW-DF2, 0.49 (43%) in r²SCAN+rVV10, 0.33 (29%) in optB88-vdW and 0.29 (25%) in RPBE. In rev-vdW-DF2, all of them were too strong. RPBE's error is mostly that of NH₃ and two alkanes, which it binds too weakly or not at all. In rev-vdW-DF2, 7 differences between them of over 0.2 eV (0.61 on average) were 25% off, and 100% had the right sign. So rev-vdW-DF2 missed our pass mark (0.2 eV and 25%, with differences under 50% off and 85% right in sign). Trends between faces are barely tested. No measured case had a halogen, a precursor or a large ligand, or was on Mo or a compound.", "A random 75 early fragments were searched again, about three times as hard and from another seed. In rev-vdW-DF2 that found a state over 0.1 eV lower (3% of a mean formation energy) in 6 of them, by at most 0.8 eV. The larger ones among them had had about 50 to 65 starts on PET-MAD, where later ones have 112."], "first_starts_that_became_something_else_on_PET-MAD": {"CH3C(O)CH2NCH* + H*": 5, "cyclo[CH(CH3)CH2NCHO]*": 4, "CH3CH(OH)CH2NC*": 2, "CH3C(O)CH2NCH2*": 1, "others": 1}, "formation_energy_eV": {"reaction": "4 CH4(g) + NH3(g) + H2O(g) → CH3CH(O)CH2NCH* + 7 H2(g)", "rev-vdW-DF2": 3.27, "r²SCAN+rVV10": 3.62, "optB88-vdW": 3.13, "RPBE": 5.37, "range": "2.24 eV, 58% of their mean size (0.49 eV without RPBE)", "signs": "agree"}, "in_rev-vdW-DF2": {"bonded": "C to 1 Ni; N to 1 Ni; O to 1 Ni and 1 Si", "bonds_to_the_slab_Å": {"C1–Ni(s)": [1.87], "N3–Ni(s)": [1.93], "O13–Si(s)": [1.72], "O13–Ni(s)": [2.12]}, "own_bonds_Å": {"C1–N3": 1.31, "N3–C4": 1.47, "C4–C7": 1.54, "C7–C9": 1.51, "C7–O13": 1.44}, "bader_charge_e": -1.11, "bader_charges_e": {"C1": 0.38, "N3": -1.11, "C4": 0.32, "C7": 0.47, "C9": 0.03, "O13": -1.29}, "work_function_eV": {"clean": 4.95, "with_it": 4.2}, "d_band_centre_of_the_bonded_atoms_when_clean_eV": -1.43, "largest_move_of_a_slab_atom_Å": 0.23, "wavenumbers_cm-1": "61 112 177 205 220 238 262 281 352 376 460 509 579 653 809 845 889 914 974 1053 1096 1106 1186 1255 1266 1307 1314 1358 1397 1425 1432 1442 2828 2877 2919 2941 2988 3011 3020", "poses_and_their_eV_above_it_on_the_structures_mesh": [["C to 1 Ni; N to 1 Ni; O to 1 Ni and 1 Si", 0.0], ["C to 1 Ni; N to 1 Ni; O to 1 Si", 0.07], ["C to 1 Ni; N to 1 Ni; O to 1 Si", 0.29]], "structure_Å": "C1 0.00 0.00 1.52; H2 -0.66 0.04 2.42; N3 0.89 -0.96 1.54; C4 0.73 -2.03 2.54; H5 0.38 -1.60 3.49; H6 1.70 -2.53 2.70; C7 -0.32 -3.04 2.06; H8 -1.26 -2.49 1.83; C9 -0.58 -4.14 3.07; H10 -1.31 -4.85 2.66; H11 0.35 -4.68 3.30; H12 -0.99 -3.72 4.00; O13 0.13 -3.67 0.84; Ni(s) -0.47 1.08 0.06; Ni(s) 2.09 -1.26 0.05; Si(s) 0.67 -2.96 -0.63; Ni(s) -0.99 -4.72 -0.62"}, "run_times": ["a search for a fragment's poses with the learned potential PET-MAD (85 atoms): 618 s on 16 vCPUs (AMD EPYC).", "relaxations with a learned potential, and not DFT (85 atoms): 39 s on one shared H100.", "rev-vdW-DF2 relaxation of a slab, 4 runs (72 to 85 atoms): 23 to 155 s each on 16 vCPUs (AMD EPYC).", "rev-vdW-DF2 single point on a slab, with a search for lower electronic states, 4 runs (72 to 85 atoms): 17 to 613 s each on 16 vCPUs (AMD EPYC, Intel Xeon).", "r²SCAN+rVV10 single point on a slab, with a search for lower electronic states, 2 runs (72 to 85 atoms): 100 to 1,184 s each on 16 vCPUs (AMD EPYC, Intel Xeon).", "optB88-vdW single point on a slab, with a search for lower electronic states, 2 runs (72 to 85 atoms): 37 to 107 s each on 16 vCPUs (AMD EPYC).", "RPBE single point on a slab, with a search for lower electronic states, 2 runs (72 to 85 atoms): 30 to 145 s each on 16 vCPUs (AMD EPYC, Intel Xeon).", "rev-vdW-DF2 force constants of an adsorbate by finite differences in the DFT code, 3 runs (85 atoms): 374 to 818 s each on 16 vCPUs (AMD EPYC, Intel Xeon)."]}